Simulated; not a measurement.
{"formula": "La2Ir2O7", "space_group": "Fd-3m", "property": "band gap", "method": {"name": "HSE06, without phonons or spin–orbit coupling", "program": "dft", "known_error": "In our one test on a magnet of a 4d or 5d metal HSE06's gap was about 2 eV wider than the measured one, and in 44 magnetic insulators of 3d metals it missed by 0.7 eV on average."}, "notes": ["Whether the gap is direct is judged in the zone of the magnetic cell, which is twice as large as the crystal's primitive cell and folds its bands.", "HSE06 with spin–orbit coupling isn't set up here for magnets.", "Spin–orbit coupling, which is left out, may change this gap.", "An atomic sphere holds only a third to three quarters of a 4d or 5d ion's spin.", "The remaining notes are on the crystal's structure and ground state.", "Without a U, r²SCAN can turn an insulating oxide or halide with moments into a metal.", "r²SCAN can give a metal moments that are too large, or that the real one lacks, and can choose the wrong order."], "caution": "Some of these results are doubtful; see the notes after them.", "values": {"band_gap_eV": 0.63, "gap_type": "indirect", "least_direct_gap_eV": 0.72, "band_gap_with_spin_orbit_eV": null, "sizes_of_the_largest_moments_within_atomic_spheres_μB": {"Ir": 0.53, "O": 0.1}}, "structure": {"origin_choice": 2, "cell": {"a": 10.495}, "sites": [["La", "16c", 0, 0, 0], ["Ir", "16d", 0.5, 0.5, 0.5], ["O", "8a", 0.125, 0.125, 0.125], ["O", "48f", 0.4214, 0.125, 0.125]], "relaxed_in": "r²SCAN", "starting_structure": "a calculated one from the Alexandria database"}, "ground_state": {"method": "r²SCAN", "program": "dft", "energy_above_hull_meV_per_atom": 22, "band_gap_eV": 0.0, "band_gap_with_spin_orbit_eV": 0.0, "magnetic_order": "antiferromagnetic", "kind_of_order_is_decided_in_this_method": false}, "notes_on_the_results": {"notes": ["HSE06's state is the lower of two that were found with the d or f orbitals filled differently, by 13 meV per atom.", "HSE06 can hold up moments and open a false gap in a compound of a 4d or 5d metal that is really a metal, as many ruthenates and molybdates are.", "The structure was relaxed as a metal's, since r²SCAN leaves it no gap.", "The remaining notes are on the crystal's structure and ground state.", "The magnetic order is undecided, since the lowest states are too close to rank with confidence.", "The moments vanish in a run with spin–orbit coupling, so the magnetic order that is given may exist only without it."]}, "run_times": {"this_property": ["HSE06 single point with band energies, 3 runs (44 atoms, 3×3×3 k-mesh, spin-polarised): from 22 min (bands at 8 k-points) to 37 min (bands at 13 k-points) on 32 vCPUs (AMD EPYC), summing to 88 min.", "PBEsol+U single point, 4 runs (44 atoms, 4 k-points, spin-polarised): 21 to 28 s each on 4 vCPUs (AMD EPYC), summing to 1.7 min.", "PBEsol+U search for the lowest filling of the orbitals (44 atoms, 4 k-points, spin-polarised, light settings): 12 min on 4 vCPUs (AMD EPYC).", "Together these used 48 vCPU-hours."]}}